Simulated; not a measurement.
{"property": "core-level binding energies and their shifts (XPS)", "surface": "bare Ge(100), with buckled dimers (p(2×2))", "species": "What this step leaves on the surface.", "step": "Dissociative adsorption, on bare Ge(100), with buckled dimers (p(2×2)): MoO₂Cl₂ dissociates at its bond to Cl", "equation": "MoO₂Cl₂ → MoO₂Cl* + Cl*", "notation": "A star marks what is bound to the surface.", "molecules": ["MoO₂Cl₂, dichlorodioxomolybdenum"], "structure_from": "r²SCAN+rVV10 in our DFT code relaxed it, after a search with a learned potential. In that functional the step's energy is -2.07 eV, where a negative one is downhill. That doesn't show that the step occurs, and the product may have lower forms.", "series": ["Core levels after a step on several surfaces: MoO₂Cl₂ dissociates at its bond to Cl, changing the surface", "Core levels after a step on bare Ge(100), with buckled dimers (p(2×2)): MoO₂Cl₂ loses one Cl after another, the first as it arrives from the gas, changing the number of ligands already lost"], "slab": "The slab was cut from the bulk crystal, with 7 atomic layers and an H-capped back. The lowest 2 layers and their H are held. Here its cell has 56 Ge, 16 H, Mo, 2 O and 2 Cl in all, on 1.28 nm², which makes 0.78 of the added species per nm². The p(2×2) buckling stands in for the real face's closely related c(4×2).", "definition": "A binding energy is the energy that takes one electron out of that atom's core shell, with the other electrons relaxed and the nuclei held, as in the main line of an X-ray photoelectron spectrum (XPS). It counts from the clean face's vacuum level, with the substrate's own lines held where they are on the clean face, as spectra are aligned in practice. A measured spectrum counts from the sample's Fermi level, and so lies several eV lower, so it's the distances between the lines here, the substrate's included, that compare with one. A shift is this line less the other, so that a positive one is a higher binding energy. Its initial-state part is the change in the depth of the shell's Kohn–Sham level without a hole, and its final-state part is the rest, which is negative where the hole is better screened. Satellites, multiplets and vibrations are left out.", "method": "Plane-wave PAW DFT in VASP 6.6.1, in r²SCAN, HSE06 and PBEsol, all on that one structure, with a cutoff of 450 eV, real-space projectors, Gaussian smearing of 0.05 eV, a shifted 2×2 mesh, and the Coulomb kernel cut off across the vacuum. The PAW files are Ge_d, H, Mo_sv, O and Cl_GW. Each energy is the difference of two self-consistent total energies, with and without the hole (ΔSCF). The hole is spherical and has no spin, and the rest of the core is frozen. The runs have no spin. The electron leaves the slab. Our own classical correction turns the thin slab, with a hole in every cell, into a thick solid with one hole. It treats the hole as a charge in a layered dielectric (after Komsa and Pasquarello, Phys. Rev. Lett. 110, 095505, 2013), whose permittivity is the slab's own answer to a field in r²SCAN. With a hole the bands' fillings are held, with few or no empty bands, so VASP's warnings of too few bands and of their order are expected. The energy is minimised until a step gains under 3 meV, or for at most 16 steps (twice, if those still gain over 30), in PBEsol from the ground state's orbitals, and then in each other functional from the last one's. That aims at the state which grows out of the ground state, though where the hole pulls an empty level down, electrons can drift into it. Ge's 3d shell is in the valence, so a hole in its 3p shell stands in for one in 3d. HSE06 took one point of that mesh, plus r²SCAN's change from there to the whole mesh. Charges are Bader's, from critic2, and count the hole's own. They're only a rough guide to a shift, since a hole makes its atom's basin swell, and the border between two atoms of one element moves easily. So a species' gain of Bader electrons overstates what the hole draws from the slab, most of all where its atom is bonded to the surface. A bond here is a distance within about 0.4 Å of the sum of two covalent radii.", "scale": "", "known_errors": "Our lab check was on bare and ended faces of Si, Ge, diamond and SiC, small organic molecules on Si and Ge, and bare III–V faces. r²SCAN missed 31 measured shifts between two lines of one element in one sample by 0.12 eV on average, or 25% of their mean size (HSE06 by 0.12 eV and PBEsol by 0.14 eV), and by 0.6 at most, and had the right sign in 24 of the 25 of 0.2 eV or more. It missed 6 distances between lines of unlike elements by 0.17 eV on average, or 0.06% (HSE06 by 0.16 eV and PBEsol by 0.24 eV), and by 0.3 at most. In a change of those from one species or surface to another it missed by 0.23 eV, or 25% of the changes' mean size. That met our own marks. It had no case like this one, with such a species on this sort of substrate, so these values' errors may be larger. A transition metal's own line in a compound is less sure: r²SCAN missed 6 measured shifts of Ti, Cr, Fe and Co between gases by 0.45 eV on average, or 18% (HSE06 by 0.30 eV). The scale of Mo is set in a metallic crystal, and carries over to other materials less well. On such scales r²SCAN's binding energies of gases were off from measurements by -0.1 to +0.1 eV for Sn, -1.2 to -0.3 eV for Ti, -1.1 to -0.3 eV for Cr, +0.3 to +0.4 eV for Fe and +0.2 to +0.9 eV for Co (at most 0.3%), and no other element was tested. A distance between such a line and another element's has that error too, and shifts between like compounds should be surer. On the molecules by which we chose the PAW files, r²SCAN's shifts differed on average from those of all-electron PySCF, whose whole core relaxes, by 0.17 eV for Mo (3%; 4 molecules; 0.04 eV in the final-state part alone), 0.09 eV for Cl (3%; 7 molecules; 0.03 eV in the final-state part alone), 0.03 eV for O (2%; 8 molecules; 0.05 eV in the final-state part alone) and 0.04 eV for Ge (1%; 5 molecules; 0.10 eV in the final-state part alone). In tests on a few insulators and semiconductors, a line moved by 0.03 eV on average and 0.16 at most with the holes twice as far apart, at the same coverage (21 holes, in PBEsol); by 0.03 eV on average and 0.10 at most with a thicker slab (9 holes, in PBEsol); by 0.01 eV on average and 0.08 at most with a finer k-mesh (15 holes, in PBEsol); by 0.03 eV on average and 0.13 at most with a cutoff of 600 eV and exact projectors (9 holes, in r²SCAN). No shift of a surface species from a free molecule was checked against measurements, and such a one also has the error of the face's vacuum level. The lines are for this coverage, and include the field of the species in the other cells. In three PBEsol tests outside metals, a quarter of the coverage moved a line by 0.14 to 0.37 eV, or 14 to 27% of the species' change to the vacuum level. A line also depends on its structure: bonds 0.02 Å shorter moved one molecule's Hf 4f by 0.22 eV.", "substrate": {"about": "Its own lines are of a hole on one atom near the clean slab's middle, which is only 4 Å under its outermost atoms, moved by their initial-state shifts to the mean of that element's atoms there.", "binding_energy_eV": {"Ge 3d5/2": {"r²SCAN": 33.8, "HSE06": 33.82, "PBEsol": 33.82}}, "standard_deviation_of_those_atoms'_levels_in_r²SCAN_eV": {"Ge": 0.07}, "electronic_permittivity_in_the_slab's_middle_in_r²SCAN": 16.9, "change_of_the_vacuum_level_from_the_clean_face's_in_r²SCAN_eV": 0.51}, "lines": [{"line": "Mo 3d5/2", "atom": "Mo1", "which_is": "Mo in ClMoO2, bonded to 2 O and Cl, and to 2 Ge of the surface", "atoms_like_it_with_itself": 1, "bond_lengths_ang": {"O": [1.68, 1.84], "Cl": [2.26], "surface Ge": [2.54, 2.82]}, "height_over_the_clean_face's_outermost_heavy_atom_ang": 0.9, "doubt": "Its energy was slow to settle, probably as electrons drifted into a level that the hole pulls down. So every functional's value may include some or all of that transfer, and a measured line may be split, or lie higher. ", "binding_energy_eV": {"r²SCAN": 234.97, "HSE06": 235.48, "PBEsol": 234.58}, "shifts": [{"from": "free MoO2Cl2's Mo bonded to 2 O and 2 Cl", "eV": {"r²SCAN": -4.64, "HSE06": -4.79, "PBEsol": -4.56}, "initial-state_part_in_r²SCAN_eV": -1.13, "final-state_part_in_r²SCAN_eV": -3.51}], "in_r²SCAN": {"bader_charge_without_and_with_the_hole_e": [1.94, 1.52], "species'_gain_of_bader_electrons_with_the_hole": 0.93, "correction_for_the_hole's_images_already_included_eV": 2.19}}, {"line": "Cl 2p3/2", "atom": "Cl2", "which_is": "Cl, bonded to Ge of the surface", "atoms_like_it_with_itself": 1, "bond_lengths_ang": {"surface Ge": [2.19]}, "height_over_the_clean_face's_outermost_heavy_atom_ang": 1.6, "binding_energy_eV": {"r²SCAN": 203.01, "HSE06": 202.97, "PBEsol": 202.99}, "shifts": [{"from": "free MoO2Cl2's Cl bonded to Mo", "eV": {"r²SCAN": -3.53, "HSE06": -3.62, "PBEsol": -3.58}, "initial-state_part_in_r²SCAN_eV": -1.46, "final-state_part_in_r²SCAN_eV": -2.07}], "in_r²SCAN": {"bader_charge_without_and_with_the_hole_e": [-0.55, 0.08], "species'_gain_of_bader_electrons_with_the_hole": 0.3, "correction_for_the_hole's_images_already_included_eV": 2.42}}, {"line": "O 1s", "atom": "O3", "which_is": "O in ClMoO2, bonded to Mo, and to Ge of the surface", "atoms_like_it_with_itself": 1, "bond_lengths_ang": {"Mo": [1.84], "surface Ge": [1.89]}, "height_over_the_clean_face's_outermost_heavy_atom_ang": 1.0, "doubt": "Its energy was slow to settle, probably as electrons drifted into a level that the hole pulls down. So every functional's value may include some or all of that transfer, and a measured line may be split, or lie higher. ", "binding_energy_eV": {"r²SCAN": 535.13, "HSE06": 535.06, "PBEsol": 535.21}, "shifts": [{"from": "free MoO2Cl2's O bonded to Mo", "eV": {"r²SCAN": -3.26, "HSE06": -3.38, "PBEsol": -3.26}, "initial-state_part_in_r²SCAN_eV": -0.78, "final-state_part_in_r²SCAN_eV": -2.48}], "in_r²SCAN": {"bader_charge_without_and_with_the_hole_e": [-1.06, -0.71], "species'_gain_of_bader_electrons_with_the_hole": 0.57, "correction_for_the_hole's_images_already_included_eV": 2.29}}, {"line": "Cl 2p3/2", "atom": "Cl4", "which_is": "Cl in ClMoO2, bonded to Mo", "atoms_like_it_with_itself": 1, "bond_lengths_ang": {"Mo": [2.26]}, "height_over_the_clean_face's_outermost_heavy_atom_ang": 2.9, "doubt": "Its energy was slow to settle, probably as electrons drifted into a level that the hole pulls down. So every functional's value may include some or all of that transfer, and a measured line may be split, or lie higher. ", "binding_energy_eV": {"r²SCAN": 203.47, "HSE06": 203.47, "PBEsol": 203.46}, "shifts": [{"from": "free MoO2Cl2's Cl bonded to Mo", "eV": {"r²SCAN": -3.07, "HSE06": -3.12, "PBEsol": -3.11}, "initial-state_part_in_r²SCAN_eV": -0.82, "final-state_part_in_r²SCAN_eV": -2.25}], "in_r²SCAN": {"bader_charge_without_and_with_the_hole_e": [-0.48, 0.1], "species'_gain_of_bader_electrons_with_the_hole": 0.54, "correction_for_the_hole's_images_already_included_eV": 2.61}}, {"line": "O 1s", "atom": "O5", "which_is": "O in ClMoO2, bonded to Mo", "atoms_like_it_with_itself": 1, "bond_lengths_ang": {"Mo": [1.68]}, "height_over_the_clean_face's_outermost_heavy_atom_ang": 0.7, "rerun": "So r²SCAN and HSE06 were run again from r²SCAN's own ground state, which stops sooner, with less of that transfer, and those are the values here. Where a transfer is real, the first value may be the better one. PBEsol's correction for the images takes the new dipole too. At first r²SCAN gave 535.37 eV.", "doubt": "Its energy was slow to settle, probably as electrons drifted into a level that the hole pulls down. So every functional's value may include some or all of that transfer, and a measured line may be split, or lie higher. ", "binding_energy_eV": {"r²SCAN": 535.51, "HSE06": 535.5, "PBEsol": 535.51}, "shifts": [{"from": "free MoO2Cl2's O bonded to Mo", "eV": {"r²SCAN": -2.88, "HSE06": -2.95, "PBEsol": -2.95}, "initial-state_part_in_r²SCAN_eV": -0.3, "final-state_part_in_r²SCAN_eV": -2.58}], "in_r²SCAN": {"bader_charge_without_and_with_the_hole_e": [-0.81, -0.57], "species'_gain_of_bader_electrons_with_the_hole": 0.62, "correction_for_the_hole's_images_already_included_eV": 2.35}}, {"line": "Ge 3d5/2", "atom": "Ge6", "which_is": "surface Ge bonded to 4 Ge, and to Mo of the species", "atoms_like_it_with_itself": 1, "bond_lengths_ang": {"Ge": [2.47, 2.47, 2.51, 2.54], "species Mo": [2.82]}, "height_over_the_clean_face's_outermost_heavy_atom_ang": -1.8, "binding_energy_eV": {"r²SCAN": 33.78, "HSE06": 33.85, "PBEsol": 33.8}, "shifts": [{"from": "the substrate's own line", "eV": {"r²SCAN": -0.02, "HSE06": 0.02, "PBEsol": -0.02}, "initial-state_part_in_r²SCAN_eV": 0.02, "final-state_part_in_r²SCAN_eV": -0.04}], "in_r²SCAN": {"bader_charge_without_and_with_the_hole_e": [-0.23, -0.52], "correction_for_the_hole's_images_already_included_eV": 2.2}}, {"line": "Ge 3d5/2", "atom": "Ge7", "which_is": "surface Ge bonded to 3 Ge, and to O of the species", "atoms_like_it_with_itself": 1, "bond_lengths_ang": {"Ge": [2.49, 2.51, 2.58], "species O": [1.89]}, "height_over_the_clean_face's_outermost_heavy_atom_ang": -0.5, "binding_energy_eV": {"r²SCAN": 34.19, "HSE06": 34.24, "PBEsol": 34.16}, "shifts": [{"from": "the substrate's own line", "eV": {"r²SCAN": 0.39, "HSE06": 0.41, "PBEsol": 0.34}, "initial-state_part_in_r²SCAN_eV": 0.26, "final-state_part_in_r²SCAN_eV": 0.13}], "in_r²SCAN": {"bader_charge_without_and_with_the_hole_e": [0.48, 0.3], "correction_for_the_hole's_images_already_included_eV": 2.21}}, {"line": "Ge 3d5/2", "atom": "Ge8", "which_is": "surface Ge bonded to 3 Ge, and to Mo of the species", "atoms_like_it_with_itself": 1, "bond_lengths_ang": {"Ge": [2.45, 2.53, 2.54], "species Mo": [2.54]}, "height_over_the_clean_face's_outermost_heavy_atom_ang": -0.5, "binding_energy_eV": {"r²SCAN": 33.8, "HSE06": 33.94, "PBEsol": 33.8}, "shifts": [{"from": "the substrate's own line", "eV": {"r²SCAN": 0.0, "HSE06": 0.12, "PBEsol": -0.02}, "initial-state_part_in_r²SCAN_eV": 0.09, "final-state_part_in_r²SCAN_eV": -0.09}], "in_r²SCAN": {"bader_charge_without_and_with_the_hole_e": [-0.08, -0.4], "correction_for_the_hole's_images_already_included_eV": 2.23}}, {"line": "Ge 3d5/2", "atom": "Ge9", "which_is": "surface Ge bonded to 3 Ge, and to Cl of the species", "atoms_like_it_with_itself": 1, "bond_lengths_ang": {"Ge": [2.46, 2.46, 2.53], "species Cl": [2.19]}, "height_over_the_clean_face's_outermost_heavy_atom_ang": -0.5, "binding_energy_eV": {"r²SCAN": 34.27, "HSE06": 34.35, "PBEsol": 34.23}, "shifts": [{"from": "the substrate's own line", "eV": {"r²SCAN": 0.47, "HSE06": 0.53, "PBEsol": 0.41}, "initial-state_part_in_r²SCAN_eV": 0.32, "final-state_part_in_r²SCAN_eV": 0.15}], "in_r²SCAN": {"bader_charge_without_and_with_the_hole_e": [0.45, 0.2], "correction_for_the_hole's_images_already_included_eV": 2.24}}], "agreement_of_the_functionals": {"shifts_whose_sign_they_agree_on": 7, "shifts_whose_sign_they_disagree_on": 0, "other_shifts_within_0.1_eV_of_zero_in_one_or_more": 2, "their_mean_span": "0.10 eV, or 5% of the shifts' mean size"}, "clean_face's_top_atoms'_binding_energies_in_r²SCAN_eV": ["Ge bonded to 3 Ge, 0.0 Å deep: 33.29", "Ge bonded to 4 Ge, 1.6 Å deep: 33.65", "Ge bonded to 3 Ge, 0.8 Å deep: 33.86"], "structure": {"about": "In Å, with z along the outward normal. The atoms with lines are numbered, and the rest of the species and the slab's nearest atoms follow.", "cell_ang": [[11.313, 0.0, 0.0], [0.0, 11.313, 0.0], [0.0, 0.0, 23.0]], "atoms": ["Mo1 0.00 0.00 0.00", "Cl2 4.27 -1.88 0.63", "O3 -0.99 -1.54 0.06", "Cl4 1.17 0.11 1.93", "O5 -0.88 1.42 -0.19", "Ge6 0.10 -0.61 -2.75", "Ge7 -0.71 -2.62 -1.47", "Ge8 2.07 0.32 -1.43", "Ge9 3.84 -1.48 -1.48", "Ge 2.93 2.28 -2.61", "Ge 2.72 -3.40 -2.53", "Ge 5.74 -0.33 -2.56", "Ge -1.41 0.94 -3.93", "Ge 1.57 -1.99 -4.17", "Ge -2.80 -3.49 -2.52", "Ge 1.09 -4.35 -0.86", "Ge -2.93 2.29 -2.52", "Ge -1.38 -4.73 -4.10", "Ge 4.33 0.90 -4.15"]}, "run_times": ["the ground state of a slab in VASP, in PBEsol and then r²SCAN, with its answer to a field (77 atoms): 1,073 s on 16 vCPUs (AMD EPYC).", "the ground state of a slab in VASP, in PBEsol and then r²SCAN and then HSE06 (77 atoms): 3,903 s on 16 vCPUs (AMD EPYC).", "a core hole of a slab in VASP, in PBEsol and then r²SCAN, 9 runs (77 atoms): 477 to 946 s each on 16 vCPUs (AMD EPYC).", "a core hole of a slab in VASP, in PBEsol and then r²SCAN and then HSE06, 9 runs (77 atoms): 1,483 to 2,326 s each on 16 vCPUs (AMD EPYC).", "a core hole of a slab in VASP, in r²SCAN, 2 runs (77 atoms): 830 to 1,069 s each on 16 vCPUs (AMD EPYC, Intel Xeon).", "a core hole of a slab in VASP, in r²SCAN and then HSE06, 2 runs (77 atoms): 2,329 to 2,336 s each on 16 vCPUs (AMD EPYC)."]}